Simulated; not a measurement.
{"formula": "Dy3Ni13B2", "space_group": "P6/mmm", "property": "phonon spectrum", "method": {"name": "harmonic phonons by finite displacements in r²SCAN", "program": "Our DFT code for the forces and phonopy 4.13 for the interpolation, with our own scripts for the force constants and sums", "known_error": "In our tests on crystals that r²SCAN makes magnetic metals, the highest optical frequency at Γ, without any longitudinal shift, was typically 4% from the measured one and at worst 19% (12 crystals), but it gave a stable ferromagnet (hcp Co) a large imaginary mode in two programs."}, "notes": ["The force constants are from frozen waves at 4 distinct wavevectors, on a superlattice that is at least 9 Å across. One 10.5 Å across wasn't run, since it might have passed our limits on one calculation's memory, time or number of runs.", "The k-mesh stands for a supercell 43 Å across, and not the 48 or more that we aim at in a metal, to keep within our limits on one calculation's memory and time.", "The electrons are smeared by 0.15 eV, which weakens any anomaly that comes from the Fermi surface.", "On a superlattice under 10 Å across the displacements may be off by 5% or more, since it has few of the long waves on which they rest.", "The sums over the modes are given whether or not the crystal survives to each temperature, and leave out anharmonicity, thermal expansion, the electrons' part and the spins' part.", "The sums also lack the part of the 4f electrons that are held in the core.", "The k-points can move a metal's low modes far: in our tests a denser mesh raised one by half in one metal, and made a large imaginary one real in another.", "The spectrum is that of this magnetic state, and weak moments that the real metal lacks could hide an instability.", "An instability that the Fermi surface causes between the calculated wavevectors could be missed, as could a weak one to a uniform strain.", "The Debye temperature is that of a Debye spectrum with the same mean frequency, and can lie far from the usual one, which rests on the sound waves.", "The dispersion's lines are in the reciprocal axes of the conventional cell, and run from Γ up to the wave that doubles the primitive cell. A point with * is interpolated, which is least sure for the lowest branches, and can make a real mode imaginary. On a superlattice under 10 Å across, a low mode with * can be off by half or more, as one was in our test of HfVGe.", "Our tests of these vibrations against measurement had no crystal with a partly filled 4f shell in the core.", "The remaining notes are on the crystal's structure and ground state.", "Dy is calculated as trivalent, with its 4f electrons held in the core, so their moment and levels are left out. Its PAW file is pslibrary's, regenerated with an added f projector that was set by agreement with VASP."], "caution": "The crystal's structure or ground state is in some doubt; see the notes after the results.", "structure": {"cell": {"a": 4.895, "c": 10.793}, "sites": [["Dy", "1a", 0, 0, 0], ["Dy", "2e", 0, 0, 0.3274], ["Ni", "3g", 0.5, 0, 0.5], ["Ni", "4h", "1/3", "2/3", 0.3198], ["Ni", "6i", 0.5, 0, 0.134], ["B", "2c", "1/3", "2/3", 0]], "relaxed_in": "r²SCAN", "starting_structure": "a calculated one from the Materials Project"}, "values": {"has_imaginary_modes": false, "highest_frequency_cm-1": 640, "optical_frequencies_at_gamma_cm-1": [70, 70, 78, 78, 84, 102, 115, 115, 116, 116, 123, 123, 127, 128, 143, 143, 147, 147, 160, 167, 177, 177, 184, 184, 189, 189, 192, 192, 218, 218, 222, 240, 240, 242, 242, 245, 254, 254, 265, 265, 280, 296, 300, 326, 349, 488, 488, 539, 539, 624, 638], "frequencies_at_zone_boundary_cm-1": {"A": [42, 42, 42, 42, 75, 76, 87, 87, 96, 96, 114, 116, 123, 123, 128, 142, 142, 143, 143, 144, 147, 147, 160, 168, 175, 175, 181, 181, 185, 185, 220, 224, 224, 227, 239, 239, 242, 242, 249, 254, 254, 265, 265, 275, 296, 297, 330, 346, 487, 487, 539, 539, 623, 640], "L": [52, 73, 80, 80, 98, 98, 105, 106, 114, 115, 115, 120, 122, 123, 128, 135, 145, 147, 147, 161, 162, 163, 163, 168, 173, 180, 187, 197, 197, 200, 204, 218, 221, 226, 226, 228, 229, 234, 239, 242, 258, 272, 274, 285, 287, 288, 310, 316, 488, 512, 533, 539, 620, 623], "M": [64, 66, 67, 96, 99, 99, 100, 106, 108, 115, 120, 124, 124, 125, 129, 137, 138, 146, 148, 153, 157, 162, 172, 175, 178, 180, 184, 187, 199, 200, 210, 213, 215, 223, 226, 232, 235, 236, 240, 243, 258, 269, 273, 284, 291, 293, 302, 318, 488, 512, 533, 540, 619, 625]}, "dispersion_cm-1": {"(ζ, 0, 0)": {"ζ = 0": [0, 0, 0, 70, 70, 78, 78, 84, 102, 115, 115, 117, 117, 123, 123, 127, 128, 143, 143, 147, 147, 160, 167, 177, 177, 184, 184, 189, 189, 192, 192, 218, 218, 222, 240, 240, 242, 242, 245, 254, 254, 265, 265, 280, 296, 300, 326, 349, 488, 488, 539, 539, 624, 638], "ζ = 1/4*": [50, 51, 69, 78, 79, 80, 95, 98, 102, 108, 118, 120, 127, 127, 128, 137, 138, 140, 149, 153, 156, 166, 166, 171, 172, 178, 179, 188, 193, 200, 200, 204, 217, 227, 232, 236, 240, 241, 243, 256, 259, 260, 264, 279, 294, 297, 317, 337, 488, 499, 537, 540, 621, 632], "ζ = 1/2": [64, 66, 67, 96, 99, 99, 100, 106, 108, 115, 120, 124, 124, 125, 129, 137, 138, 146, 148, 153, 157, 162, 172, 175, 178, 180, 184, 187, 199, 200, 210, 213, 215, 223, 226, 232, 235, 236, 240, 243, 258, 269, 273, 284, 291, 293, 302, 318, 488, 512, 533, 540, 619, 625]}, "(ζ, ζ, 0)": {"ζ = 0": [0, 0, 0, 70, 70, 78, 78, 84, 102, 115, 115, 117, 117, 123, 123, 127, 128, 143, 143, 147, 147, 160, 167, 177, 177, 184, 184, 189, 189, 192, 192, 218, 218, 222, 240, 240, 242, 242, 245, 254, 254, 265, 265, 280, 296, 300, 326, 349, 488, 488, 539, 539, 624, 638], "ζ = 1/3*": [69, 85, 85, 86, 86, 96, 108, 113, 113, 117, 120, 129, 129, 132, 132, 135, 140, 140, 151, 151, 164, 164, 166, 170, 176, 176, 189, 196, 196, 200, 207, 214, 215, 220, 220, 226, 228, 237, 237, 238, 270, 270, 289, 289, 291, 291, 299, 299, 490, 521, 521, 544, 621, 621], "ζ = 1/2": [64, 66, 67, 96, 99, 99, 100, 106, 108, 115, 120, 124, 124, 125, 129, 137, 138, 146, 148, 153, 157, 162, 172, 175, 178, 180, 184, 187, 199, 200, 210, 213, 215, 223, 226, 232, 235, 236, 240, 243, 258, 269, 273, 284, 291, 293, 302, 318, 488, 512, 533, 540, 619, 625]}, "(0, 0, ζ)": {"ζ = 0": [0, 0, 0, 70, 70, 78, 78, 84, 102, 115, 115, 117, 117, 123, 123, 127, 128, 143, 143, 147, 147, 160, 167, 177, 177, 184, 184, 189, 189, 192, 192, 218, 218, 222, 240, 240, 242, 242, 245, 254, 254, 265, 265, 280, 296, 300, 326, 349, 488, 488, 539, 539, 624, 638], "ζ = 1/4*": [22, 22, 44, 59, 59, 84, 84, 90, 97, 101, 101, 123, 123, 128, 128, 133, 133, 143, 143, 147, 147, 160, 161, 168, 176, 176, 184, 184, 185, 185, 216, 221, 221, 221, 240, 240, 242, 242, 247, 254, 254, 265, 265, 277, 296, 299, 328, 348, 488, 488, 539, 539, 624, 639], "ζ = 1/2": [42, 42, 42, 42, 75, 76, 87, 87, 96, 96, 114, 116, 123, 123, 128, 142, 142, 143, 143, 144, 147, 147, 160, 168, 175, 175, 181, 181, 185, 185, 220, 224, 224, 227, 239, 239, 242, 242, 249, 254, 254, 265, 265, 275, 296, 297, 330, 346, 487, 487, 539, 539, 623, 640]}}, "density_of_states": {"bin_width_cm-1": 40, "percent_of_modes": [0, 7, 13, 18, 17, 16, 9, 7, 2, 0, 0, 0, 4, 4, 0, 4]}, "mean_frequency_cm-1": 220, "mean_frequency_by_element_cm-1": {"Dy": 103, "Ni": 200, "B": 527}, "debye_temperature_of_the_mean_frequency_K": 422, "widest_gap_cm-1": 138, "branch_groups": [{"branches": 48, "range_cm-1": [0, 349], "kinetic_energy_percent": {"Ni": 80, "Dy": 19}}, {"branches": 4, "range_cm-1": [487, 544], "kinetic_energy_percent": {"B": 93}}, {"branches": 2, "range_cm-1": [619, 640], "kinetic_energy_percent": {"B": 93}}], "zero_point_energy_meV_per_atom": 40.9, "vibrational_free_energy_meV_per_atom": {"50 K": 41, "100 K": 38, "200 K": 22, "298 K": -3, "600 K": -122, "1000 K": -338}, "vibrational_entropy_J_per_K_mol_atoms": {"50 K": 2.3, "100 K": 8.8, "200 K": 20.5, "298 K": 29.0, "600 K": 45.4, "1000 K": 57.8}, "isochoric_heat_capacity_J_per_K_mol_atoms": {"50 K": 5.5, "100 K": 13.4, "200 K": 20.0, "298 K": 22.3, "600 K": 24.2, "1000 K": 24.7}, "isochoric_specific_heat_at_298_K_J_per_g_K": 0.315, "mean_on_site_force_constant_N_per_m": {"Dy": 115, "Ni": 157, "B": 184}, "rms_displacement_along_one_axis_at_298_K_Å": {"Dy": 0.077, "Ni": 0.074, "B": 0.075}, "rms_displacement_along_one_axis_at_0_K_Å": {"Dy": 0.033, "Ni": 0.041, "B": 0.058}, "rms_displacement_by_axis_at_298_K_Å": {"Dy": {"c": 0.079, "perpendicular to c": 0.075}, "Ni": {"c": 0.068, "perpendicular to c": 0.076}, "B": {"c": 0.069, "perpendicular to c": 0.078}}}, "ground_state": {"method": "r²SCAN", "program": "our DFT code", "energy_above_hull_meV_per_atom": 3, "magnetic_order_without_4f_moments": "antiferromagnetic", "kind_of_order_is_decided_in_this_method": false}, "notes_on_the_results": {"notes": ["The zone's boundary is listed only where a wave doubles the cell. The softest mode there has 56% of its kinetic energy on Ni and 41% on Dy, and moves the atoms mostly perpendicular to c. Dy moves furthest.", "The forces are those of its calculated antiferromagnetic order at 0 K.", "The remaining notes are on the crystal's structure and ground state.", "The magnetic order is undecided, since the lowest states are too close to rank with confidence. DFT often gives a metal weak moments, outside its 4f shells, that the real one lacks, so this one's may not be real. In the real crystal, ordered 4f spins can induce such weak moments, and set their order."]}, "run_times": {"this_property": ["Our DFT code, r²SCAN single point, 19 runs (spin-polarised): from 87 s to 22 min (both of those: 36 atoms, 200 k-points) on 16 vCPUs, summing to 4.3 h.", "Our DFT code, r²SCAN single point, 18 runs (72 atoms, 100 k-points, spin-polarised): 12 to 26 min each on 32 vCPUs (Intel Xeon), summing to 5.0 h.", "phonopy, phonon spectrum and thermal properties from given force constants (18 atoms): 2 s on 4 vCPUs (Intel Xeon).", "phonopy, phonon density of states from given force constants (18 atoms): 1 s on 4 vCPUs (Intel Xeon).", "phonopy, phonon dispersion from given force constants (18 atoms): 1 s on 4 vCPUs (Intel Xeon).", "Together these used 230 vCPU-hours."]}}